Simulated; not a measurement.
{"formula": "La2RuZn2", "space_group": "C2/m", "property": "optical response and colour of a metal", "method": {"name": "r²SCAN", "program": "dft", "known_error": "In our tests on 21 metals, its reflectance near 633 nm missed the measured one by 4 percentage points in the median, but by 19 to 28 in copper, TiN and AuAl₂, and in an earlier test by 38 in VN."}, "notes": ["The spectrum is that of independent particles, without local fields or spin–orbit coupling. The free electrons' damping isn't calculated, but taken as 0.1 eV. The transitions between bands are smeared by 0.1 eV, and their lifetimes, which would smooth peaks and dips, are left out.", "A reflectance is a flat surface's at normal incidence, and the colour is that of its mirror reflection in daylight. They and ε are means over polarisations. The film is free-standing and has that mean ε, and the sunlight is AM1.5G. The sphere is far smaller than the wavelength, and a value for a range is a mean over photon energy.", "r²SCAN misplaces the f levels of La, so the transitions from or to them are unreliable.", "The lowest plasmon is taken as the first energy at which ε₁ rises through zero with an ε₂ under 2, or under 5 if that zero is sharp. The strongest peak of energy loss can lie far higher. Over 8 eV ε₁ often grazes zero, so the plasmon can be many eV wide, and another zero could have counted. Its energy hasn't been tested against measurement."], "values": {"unscreened_plasma_energy_of_free_electrons_eV": 2.73, "least_unscreened_plasma_energy_over_polarisations_eV": 2.32, "polarisation_of_plasmon_and_onset": "in the direction in which the crystal conducts best", "lowest_plasmon_eV": 12.31, "interband_onset_eV": null, "reflectance_percent": {"450 nm": 57, "550 nm": 57, "633 nm": 58, "650 nm": 58}, "permittivity_at_633_nm": {"ε1": -2.6, "ε2": 23}, "interband_ε2": {"0.5 eV": 74, "0.75 eV": 48, "1 eV": 38, "1.25 eV": 35, "1.5 eV": 29, "2 eV": 23, "3 eV": 13, "5 eV": 5.3}, "plasmonic_quality_−ε1/ε2_at_633_nm": 0.11, "colour_CIELAB": {"L*": 80, "a*": 1, "b*": 0, "C*": 1}, "sunlight_absorbed_by_an_opaque_piece_percent": 40, "daylight_through_a_10_nm_film_percent": 22, "width_of_hyperbolic_range_eV": 0.0, "absorption_of_a_small_sphere_in_water_um2_per_um3": {"400 to 700 nm": 15, "700 to 1350 nm": 4.7}, "mean_interband_ε2_from_800_to_2500_nm": 42}, "structure": {"cell": {"a": 11.207, "b": 3.953, "c": 11.311, "beta": 109.52}, "sites": [["La", "4i", 0.0057, 0, 0.345], ["La", "4i", 0.1968, 0, 0.1323], ["Ru", "4i", 0.3176, 0, 0.6945], ["Zn", "4i", 0.3095, 0, 0.4489], ["Zn", "4i", 0.4763, 0, 0.1065]], "relaxed_in": "r²SCAN", "starting_structure": "a calculated one from the Open Quantum Materials Database"}, "ground_state": {"method": "r²SCAN", "program": "dft", "energy_above_hull_meV_per_atom": 53, "magnetic_order": "none"}, "notes_on_the_results": {"notes": ["The free electrons' plasma energy is 2.73 eV (3.2 along b, 2.6 at 10° from a and 2.3 at 30° from c). The plasmon is given for light polarised in the direction in which the crystal conducts best. That polarisation's ε₁ first rises through zero at 0.95 eV, but with an ε₂ of 39 that is too damped to count as a plasmon. The lowest zero that is sharp, or has little loss, is the plasmon at 12.31 eV.", "For light polarised in the direction in which the crystal conducts best, the ε₂ of the transitions between bands is already over 1 at 0.3 eV, the lowest energy that is looked at, so no onset is given. A clear window, in which it stays under 1 just above the plasmon, is looked for only where the plasmon lies under 5 eV.", "At 633 nm, by axis, ε is −5.7 + 27i along b, −3.8 + 20i at 34° from c and 1.6 + 23i at 15° from a. Depending on the polarisation, the reflectance runs from 55 to 62%, a contrast of 7 points.", "The absorption of a small sphere of it in water has no strong, clear peak between 0.5 and 5 eV, but rises to 92 μm² per μm³ by 5 eV. The sphere's plasmon needs ε₁ near −3.5 and a small ε₂.", "From 0.39 eV to 0.96 eV, ε₁ is negative for one polarisation and positive for another, and that is the widest of several such stretches. But to count as hyperbolic it has to be larger in size than ε₂ in both, and no such range is 0.05 eV wide. Within that stretch it comes nearest at 0.88 eV, where ε is −4.4 + 38i at 23° from c and 4.2 + 42i at 42° from a.", "The remaining notes are on the crystal's structure and ground state.", "Another structure of this formula, one from Alexandria in space group C2/m too but with its atoms arranged differently, lies 5 meV per atom below the crystal."]}, "run_times": {"this_property": ["r²SCAN single point with independent-particle optics (10 atoms, 288 k-points, 144-point k-mesh for the optics, 189 bands, k·p interpolation between the k-points): 68 s on 16 vCPUs (AMD EPYC)."]}}